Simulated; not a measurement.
{"formula": "La4P2Cl3", "space_group": "P-3m1", "property": "orbital make-up of the electronic states", "method": {"name": "r²SCAN+rVV10, with Löwdin's projections of the states", "program": "our DFT code", "known_error": "In our tests on 61 crystals, our DFT code and VASP agreed within 0.05 eV on a centre and 1 point on a share nine times in ten, but another choice of orbitals often changes a share by 10 to 60% of itself, and typically moves a centre by 0.1 eV, or by 0.3 for an early metal's d and 0.7 for a metal's p."}, "notes": ["Our DFT code projects the states on free atoms' orbitals, made orthogonal by Löwdin's method, and our own script averages over energy, so counts and shares are approximate.", "A shell's centre is the mean energy of the middle 80% of its filled states, over all its element's atoms, and its marks are the means around their 10% and 90% points. Its count includes its share of the bonds, so a formally empty shell has one too.", "Energies are from the Fermi level, and states are counted down to −12 eV, or −17 for La 5d, P 3p and Cl 3p. A shell may have gaps between its marks, so its centre is a mean and needn't be a level. Weight in a distant band can pull a mark far out, and the centre too.", "Densities of states are of both spins, and are converged to about 5%, except beside narrow peaks and in dips. Those at the Fermi level are averaged over about 0.1 eV, so beside a steep edge they take in its tail.", "The rest of the states lies in shells that aren't named, such as most elements' outer s, or in no orbital, as between the atoms. Most metals' empty p shells aren't projected on, so their neighbours' counts and shares take in part of that weight.", "The d shell of La is wide enough to take in part of the neighbours' states, so its weight in the filled states and at the Fermi level can be too high.", "The f shell of La is empty in the free atom, so its count is mixed in from other states, and its weight in the filled states and at the Fermi level depends much on the projection."], "values": {"filled_shells": {"La 5d": {"electrons_per_atom": 2.0, "centre_eV": -3.03, "lower_mark_eV": -8.4, "upper_mark_eV": -0.3}, "La 4f": {"electrons_per_atom": 0.2, "centre_eV": -2.49, "lower_mark_eV": -6.5, "upper_mark_eV": -0.2}, "P 3p": {"electrons_per_atom": 3.7, "centre_eV": -2.84, "lower_mark_eV": -3.2, "upper_mark_eV": -2.6}, "Cl 3p": {"electrons_per_atom": 5.3, "centre_eV": -5.8, "lower_mark_eV": -7.1, "upper_mark_eV": -4.8}}, "states_at_the_fermi_level_per_eV_per_atom": 0.43, "mean_states_per_eV_per_atom_in_ranges_from_the_fermi_level": {"−1.5 to 0 eV": 0.22, "−0.3 to 0 eV": 0.4, "0 to 0.3 eV": 0.39, "0 to 1.5 eV": 0.65}, "shares_at_the_fermi_level_percent": {"La 5d": 76, "La 4f": 13, "Cl 3p": 3, "P 3p": 3, "the rest": 5}, "states_at_the_fermi_level_per_eV_per_atom_of_its_element": {"La 5d": 0.74, "La 4f": 0.12, "P 3p": 0.053, "Cl 3p": 0.04}}, "structure": {"cell": {"a": 4.213, "c": 16.271}, "sites": [["La", "2c", 0, 0, 0.3125], ["La", "2d", "1/3", "2/3", 0.1139], ["P", "2d", "1/3", "2/3", 0.7878], ["Cl", "1a", 0, 0, 0], ["Cl", "2d", "1/3", "2/3", 0.4151]], "relaxed_in": "r²SCAN+rVV10", "starting_structure": "a calculated one from the Alexandria database"}, "ground_state": {"method": "r²SCAN+rVV10", "program": "our DFT code", "energy_above_hull_meV_per_atom": 7, "magnetic_order": "none"}, "notes_on_the_results": {"notes": ["Within 1.5 eV of the Fermi level the density of states, per eV and atom and averaged over about 0.1 eV, is highest (1.58) at the upper end of that range. Unaveraged, it is under 0.002, as in a gap or a very light band, from about −2.41 to −1.31 eV."]}, "run_times": {"this_property": ["Our DFT code, r²SCAN+rVV10 single point with density of states (9 atoms, 300 k-points, 1,296-point k-mesh for the density of states): 28 s on 16 vCPUs (Intel Xeon)."]}}